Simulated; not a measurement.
{"material": "amorphous Ge₂₉Se₄₆S₂₅", "nominal_atomic_percent": {"Ge": 29.0, "S": 25.0, "Se": 46.0}, "how_its_cells_were_made": "A learned potential (a NEP) cooled 6 melts of about 100 atoms (starting temperature 1200 K) at 0.7 K/ps, under 0.3 GPa, and another, PET-MAD, annealed them. VASP, in r²SCAN+rVV10 without spin, then relaxed each glass's atoms and volume at 0 K. The melts were cooled under a load, which was chosen to bring six trial glasses near their measured densities. So fast a quench leaves more disorder than a real glass has, and the composition may really crystallise or unmix.", "cell": "Number 6 of 6. One cell's values scatter about the glass's.", "atoms_in_the_cell": {"Ge": 29, "S": 25, "Se": 46}, "structure": {"method": "A learned potential's quench, last relaxed in r²SCAN+rVV10 by our DFT code.", "cubic_cell_side_angstrom": 14.607, "positions_angstrom": {"Ge": [[12.03, 13.34, 12.34], [3.2, 1.83, 3.66], [5.01, 13.26, 0.26], [11.15, 9.53, 2.96], [8.31, 9.58, 3.72], [6.67, 0.54, 3.54], [11.35, 6.19, 14.19], [11.5, 10.0, 14.15], [11.5, 14.1, 7.92], [6.8, 8.93, 10.08], [9.17, 1.35, 5.93], [9.85, 4.85, 6.86], [2.87, 5.32, 3.23], [4.11, 12.2, 8.48], [12.22, 6.92, 5.22], [1.65, 9.77, 7.24], [5.33, 7.83, 3.46], [13.93, 12.38, 7.84], [6.83, 2.34, 12.04], [5.78, 9.99, 1.57], [2.6, 4.88, 13.92], [8.44, 6.56, 8.89], [1.9, 14.13, 2.28], [11.99, 3.4, 0.24], [3.53, 3.89, 11.17], [13.75, 0.01, 0.36], [8.79, 3.97, 13.61], [14.33, 6.79, 7.78], [5.98, 14.49, 6.85]], "S": [[9.34, 9.8, 13.69], [10.07, 6.32, 5.17], [6.9, 0.08, 12.28], [11.67, 14.05, 14.45], [6.32, 13.44, 4.91], [6.23, 12.87, 8.32], [14.57, 6.77, 10.02], [11.92, 5.24, 1.52], [8.82, 3.21, 11.49], [11.9, 11.02, 1.48], [9.14, 6.18, 13.89], [2.52, 14.44, 4.41], [4.59, 6.02, 4.49], [8.72, 1.46, 3.75], [12.56, 8.04, 13.88], [14.35, 13.56, 2.23], [2.76, 14.0, 8.4], [4.04, 9.61, 2.97], [10.09, 13.95, 6.19], [7.36, 11.21, 2.58], [10.17, 13.7, 11.09], [10.77, 2.83, 6.42], [12.62, 8.04, 7.12], [11.81, 11.94, 8.41], [9.44, 8.31, 2.23]], "Se": [[9.88, 2.38, 0.37], [4.11, 11.19, 10.66], [3.89, 0.95, 7.23], [0.1, 11.1, 6.02], [7.35, 10.99, 11.14], [2.26, 2.8, 12.84], [12.21, 4.51, 12.73], [1.93, 3.59, 4.57], [13.93, 2.32, 0.97], [4.42, 8.96, 10.04], [2.22, 4.03, 9.19], [10.82, 0.79, 9.83], [1.29, 7.06, 3.01], [12.99, 8.19, 3.39], [10.62, 5.62, 8.97], [6.51, 3.51, 14.07], [13.89, 4.52, 7.22], [2.73, 1.53, 1.35], [5.6, 11.06, 14.1], [6.83, 14.48, 1.27], [1.74, 7.75, 0.83], [0.2, 4.58, 10.25], [4.75, 14.36, 12.73], [6.9, 8.39, 5.15], [7.53, 5.04, 7.29], [6.31, 7.68, 1.29], [5.42, 2.45, 4.11], [12.74, 11.06, 12.4], [0.92, 9.74, 9.5], [1.75, 7.47, 6.7], [7.2, 6.72, 10.89], [3.97, 5.93, 12.29], [3.99, 4.66, 1.26], [10.15, 10.54, 4.85], [8.31, 8.84, 8.24], [2.96, 12.41, 1.09], [5.31, 2.63, 10.26], [0.68, 12.05, 9.78], [13.74, 0.18, 11.52], [13.66, 5.07, 4.93], [7.37, 1.7, 7.41], [9.58, 10.48, 11.54], [0.61, 6.1, 14.21], [3.82, 10.62, 6.74], [13.72, 0.05, 7.26], [0.6, 13.98, 13.2]]}}, "density": {"method": "The volume that VASP's r²SCAN+rVV10 gave after the learned potential's quench.", "known_error": "It was about 4% under the measured density in 32 chalcogenide glasses and films.", "g_per_cm3": 3.48}, "thermal_conductivity": {"method": "Calculated by the harmonic theory of Allen and Feldman, in r²SCAN+rVV10 without spin, by our plane-wave PAW DFT code. That relaxed the cell's atoms again at its volume, to 0.003 eV/Å, and found its force constants by perturbation theory, at 300 eV and Γ. They were interpolated to 4×4×4 wavevectors, with the long-ranged forces of the Born charges. A mode's diffusivity sums its couplings to the others by the heat flux, and we gave that sum's delta function a Gaussian's standard deviation of 0.5 meV, which is four spacings of the lower half of the modes. The modes have Bose–Einstein statistics, and the structure is frozen at every temperature. Anharmonicity, the long free paths of sound waves, any electrons' heat and a film's interfaces are left out.", "known_error": "It usually reads low, and it failed its check on changes. For about 35 chalcogenide glasses and films at room temperature, it gave a median of about 0.75 of the measured value, and 0.6 to 1.15 for eight in ten. Most bulk selenides read about 0.7, as did Ge₂Sb₂Te₅, the best-measured film, while one laboratory's films and two Te-rich glasses mostly read high. It followed the changes among bulk Ge–Ga–Se glasses, but among like tellurides it did worse than assuming none. Other temperatures are unchecked, and many such glasses soften or crystallise below 600 K.", "cautions": ["Some of these results are doubtful; see the notes after them."], "at_300_k_w_per_m_k": 0.145, "along_x_y_and_z_at_300_k_w_per_m_k": [0.169, 0.155, 0.112], "by_temperature_w_per_m_k": {"100 K": 0.127, "150 K": 0.137, "200 K": 0.141, "250 K": 0.144, "300 K": 0.145, "400 K": 0.147, "500 K": 0.147, "600 K": 0.148}, "notes_on_the_results": {"cautions": ["In this cell, some interpolated modes away from Γ are imaginary, and are left out."]}}, "dielectric_response": {"method": "Perturbation theory in r²SCAN+rVV10 by our DFT code, on one shifted k-point, with the ions' part from the harmonic modes at Γ. One soft mode can dominate that part in a cell.", "known_error": "These weren't checked against measurements, and defect levels in a quenched cell's gap can inflate them. In 99 chalcogenide cells the electronic constant was a median 6% above that of a method in VASP, and the static one 9%.", "electronic_dielectric_constant": 4.98, "static_dielectric_constant": 6.76, "mean_born_charges_e": {"Ge": 2.37, "S": -1.25, "Se": -0.82}}, "run_times": ["r²SCAN+rVV10 relaxation, perturbation theory with a field and Allen–Feldman sums in our DFT code (100 atoms): 1,031 s on 16 vCPUs (Intel Xeon)."]}